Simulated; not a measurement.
{"title": "CH₃Cl breaking its C–Cl bond, on bare monoclinic HfO₂(001)", "sort": "an etchant's dissociation", "process": "chemical etching, by neutral molecules or atoms in a vacuum, with no ions, light or solvent", "equation": "the surface + CH₃Cl(g) → CH₃ (on 1 O) + Cl (on 1 Hf), with the surface's Hf87–O92 formed, and Hf85–O92 parted", "notation": "A star marks an atom that is bound to the rest of the solid, a dot a dangling bond, and (g) one molecule or atom in the gas.", "surface": "bare monoclinic HfO₂(001).", "molecules": ["CH₃Cl, chloromethane"], "series": [{"series": "A molecule breaks one of its bonds on a bare surface (the surface: bare monoclinic HfO₂(001))", "what_changes": "the etchant", "here": "CH₃Cl"}, {"series": "A molecule breaks one of its bonds on a bare surface (the etchant: CH₃Cl)", "what_changes": "the surface and its site", "here": "bare monoclinic HfO₂(001)"}], "method": {"slab": "The slab was cut from the bulk crystal, with 4 trilayers, of which the lowest is held. Its back is bare and relaxed. For this record DFT relaxed all but the 24 held atoms of the slab's 96 (Hf₃₂O₆₄), in a periodic cell of 10.18 by 10.37 Å at 90° (1.06 nm²) that is 25 Å high.", "dft": "Plane-wave PAW DFT, with a cutoff of 540 eV (around which the plane waves fade out), the Γ point alone, Gaussian smearing of 0.01 eV and a dipole correction. Each gas is one molecule in a box, at the same cutoff. Structures were converged on r²SCAN+rVV10's own forces, to 0.03 eV/Å unless a doubt says otherwise, by our optimiser, in which a learned potential only chooses the next point. Each energy is then a single point with a search for lower electronic states, magnetic ones included. The values in HSE06-D3(BJ), rev-vdW-DF2, RPBE and ωB97M-V are such single points on r²SCAN+rVV10's structures, and not those methods' own minima or saddles. RPBE has no dispersion term, so can put a state that dispersion binds, as it does a large adsorbed molecule, far too high.", "search": "Paths were searched with the potential PET-MAD (PET-MAD-S 1.6, learned from r²SCAN without spin), with D3(BJ) added. From 9 choices of reacting atoms it relaxed 158 poses with the bonds half made, tried to climb from 22 of them to saddles, and drove the bonds from 10 other starts, and found 17 paths, repeats included. 3 of the lowest paths were then tried in DFT. Each saddle has a negative curvature in DFT, and was followed down on both sides. A lower path, or another reaction altogether, may exist. Any barrier between the gas and the path's start wasn't searched for in DFT. Beside those counts, a second search from 40 new starts, with another learned potential, offered DFT no further path. The lowest product was sought from poses of the whole gas, and then by 656 relaxations in another learned potential, with the fragments set down at random sites or as in like cases' products. DFT relaxed 6 of the forms that those searches gave. The times that are listed leave out those searches' runs on the potentials. ", "zero_point_terms": "They are harmonic, from the vibrations of 12 atoms at and around the reacting bonds, with all the others held.", "warnings": "The optimiser's points go through the program's interface for dynamics, which can warn of a trajectory's energy whenever the search jumps to an unrelated structure. A real change of electronic state at a given structure shows against its single point, and is then listed as a doubt."}, "known_errors": ["This sort of step hasn't been checked against measurements. Where 17 saddles from the same search were set against experiments, mostly for small molecules on silicon and metals, r²SCAN+rVV10's energy from the gas was off by 0.38 eV on average (70% of their mean size), and too low in 16.", "In a random 44 steps with a whole barrier, a harder search from another seed moved that by a mean 0.04 eV (3%), and lowered no highest saddle by over 0.05 eV, but in two it found only a barrier 0.3 or 0.5 eV (5 or 48%) higher. Of eight with a partial or stray path, it lowered one by 1.05 eV (75% of those barriers' mean). Of 11 with no barrier, it gave a saddle in one. ", "Energies are electronic ones, extrapolated to no smearing, with no zero-point, thermal or entropy terms and no spin–orbit coupling. They hold for this slab and coverage, and the slab's size wasn't varied for this case.", "The usual search tries only some starts, at nearby pairs of sites, so for a dissociation it can miss a much easier route, such as an attack from another side or by a farther atom."], "reacting_bonds": {"mechanism_searched": "One C–Cl bond parts. The halves were drawn towards open atoms of the surface, but are free to end anywhere, or to part further.", "site_and_mechanism": "with Cl drawn to Hf and C to O", "bonds_to_break": ["Cl101–C97"], "pairs_that_the_search_drew_together": ["Hf85–Cl101", "O92–C97"]}, "outcome": "Two saddles were found on the path. The lowest product found with no other bond of the gas parted is another form of CH₃ (on 1 O) + Cl (on 1 Hf). By intermediate 1, before the gas splits, the slab's own bonds have changed (Hf87–O92 formed, and Hf85–O92 parted). That is one of the two moves that lead to a lower form of the slab, though in r²SCAN+rVV10 it costs 0.1 to 0.2 eV by itself. At saddle 2 O92–C97 is 2.09 Å and the angle O92–C97–Cl101 is 174°, so O92 attacks from behind the bond. ", "values": [{"quantity": "barrier", "definition": "The energy of saddle 2 less that of intermediate 1. It's the path's largest rise from a minimum to a later saddle. In intermediate 1 the slab's own bonds have already changed (Hf87–O92 formed, and Hf85–O92 parted), so this value leaves out the way there. The lowest state found without it lies at -0.92 eV in r²SCAN+rVV10, against -1.12 eV.", "eV": {"r²SCAN+rVV10": 0.68, "HSE06-D3(BJ)": 0.84, "rev-vdW-DF2": 0.73, "RPBE": 1.06, "ωB97M-V": 0.87}, "agreement": "The slab's 4 methods with dispersion span 0.19 eV, or 28% of r²SCAN+rVV10's value.", "zero_point_term_to_add_eV": {"r²SCAN+rVV10": -0.03}}, {"quantity": "saddle's energy from the gas", "definition": "The energy of saddle 2 less that of the reactants apart. It's negative where the saddle lies below the gas's level.", "eV": {"r²SCAN+rVV10": -0.44, "HSE06-D3(BJ)": -0.32, "rev-vdW-DF2": -0.15, "RPBE": 0.83, "ωB97M-V": -0.16}, "agreement": "The slab's 4 methods with dispersion agree on the sign, and span 0.29 eV, or 66% of r²SCAN+rVV10's value. RPBE, without dispersion, has the opposite sign to r²SCAN+rVV10.", "zero_point_term_to_add_eV": {"r²SCAN+rVV10": 0.04}}, {"quantity": "reverse barrier", "definition": "The energy of saddle 2 less that of the path's end. It's the largest such rise on the way back from the path's end.", "eV": {"r²SCAN+rVV10": 2.35, "HSE06-D3(BJ)": 2.55, "rev-vdW-DF2": 2.25, "RPBE": 2.36, "ωB97M-V": 2.67}, "agreement": "The slab's 4 methods with dispersion span 0.42 eV, or 18% of r²SCAN+rVV10's value.", "zero_point_term_to_add_eV": {"r²SCAN+rVV10": -0.06}}, {"quantity": "adsorption energy", "definition": "The energy of intermediate 1 less that of the reactants apart. It's negative where the gas binds, before it reacts. Only places near the reacting sites were searched. In intermediate 1 the slab's own bonds have already changed (Hf87–O92 formed, and Hf85–O92 parted), so this value includes that change. The lowest state found without it lies at -0.92 eV in r²SCAN+rVV10, against -1.12 eV.", "eV": {"r²SCAN+rVV10": -1.12, "HSE06-D3(BJ)": -1.16, "rev-vdW-DF2": -0.88, "RPBE": -0.23, "ωB97M-V": -1.02}, "agreement": "The slab's 4 methods with dispersion agree on the sign, and span 0.28 eV, or 25% of r²SCAN+rVV10's value. RPBE, without dispersion, has the same sign as r²SCAN+rVV10.", "zero_point_term_to_add_eV": {"r²SCAN+rVV10": 0.06}}, {"quantity": "reaction energy", "definition": "The energy of the path's end less that of the reactants apart. It's negative where the step releases energy. The product is the minimum in which this path ends, and may not be the lowest.", "eV": {"r²SCAN+rVV10": -2.78, "HSE06-D3(BJ)": -2.87, "rev-vdW-DF2": -2.39, "RPBE": -1.53, "ωB97M-V": -2.83}, "agreement": "The slab's 4 methods with dispersion agree on the sign, and span 0.48 eV, or 17% of r²SCAN+rVV10's value. RPBE, without dispersion, has the same sign as r²SCAN+rVV10.", "zero_point_term_to_add_eV": {"r²SCAN+rVV10": 0.09}}, {"quantity": "reaction energy to the lowest product found", "definition": "The energy of the same bond's splitting, to the lowest product of a separate search over sites and conformers, which a learned potential proposed and DFT relaxed. No path to that product is given. This case's series take this value. In it C97 is bonded to H100, H98, H99 and O95; Cl101 is bonded to Hf85. The lowest product also has Hf87–O92 formed, and Hf85–O92 parted, which its energy includes.", "eV": {"r²SCAN+rVV10": -2.88, "HSE06-D3(BJ)": -3.0, "rev-vdW-DF2": -2.47, "RPBE": -1.66, "ωB97M-V": -2.9}, "agreement": "The slab's 4 methods with dispersion agree on the sign, and span 0.53 eV, or 18% of r²SCAN+rVV10's value. RPBE, without dispersion, has the same sign as r²SCAN+rVV10."}], "rate_constants": {"about": "log₁₀ of rates in s⁻¹ over one saddle at one site, by harmonic transition-state theory. Each takes its method's energies, and r²SCAN+rVV10's quantum vibrations of the atoms that the zero-point terms cover, with those under 50 cm⁻¹ raised to that. The spread is that of the methods with dispersion. It isn't the whole error, since tunnelling, other paths, anharmonic motion and the other atoms' entropy are left out. None is given where a barrier is too low for the theory, or from a molecule that the method binds by under 3kT. They haven't been checked against measurements, and aren't rates of growth or etching.", "tables": [{"of": "From the gas over saddle 2. It's for a free site and an ideal gas at 1 Torr, and holds while adsorbed molecules mostly desorb again. None is given where they would mostly fill the site.", "rates": [{"celsius": 250, "log10_per_second": {"r²SCAN+rVV10": null, "HSE06-D3(BJ)": 4.0, "rev-vdW-DF2": 2.3, "RPBE": -7.1, "ωB97M-V": 2.5}}, {"celsius": 600, "log10_per_second": {"r²SCAN+rVV10": 3.9, "HSE06-D3(BJ)": 3.2, "rev-vdW-DF2": 2.2, "RPBE": -3.4, "ωB97M-V": 2.3}, "spread_in_decades": 1.7}]}, {"of": "From intermediate 1 over saddle 2. The molecule can desorb instead, so this doesn't rank gases by how readily they react.", "rates": [{"celsius": 25, "log10_per_second": {"r²SCAN+rVV10": 1.2, "HSE06-D3(BJ)": -1.6, "rev-vdW-DF2": 0.3, "RPBE": -5.3, "ωB97M-V": -2.0}, "spread_in_decades": 3.2}, {"celsius": 250, "log10_per_second": {"r²SCAN+rVV10": 6.0, "HSE06-D3(BJ)": 4.4, "rev-vdW-DF2": 5.5, "RPBE": 2.3, "ωB97M-V": 4.2}, "spread_in_decades": 1.8}, {"celsius": 600, "log10_per_second": {"r²SCAN+rVV10": 8.6, "HSE06-D3(BJ)": 7.6, "rev-vdW-DF2": 8.3, "RPBE": null, "ωB97M-V": 7.5}, "spread_in_decades": 1.1}]}, {"of": "Backwards from the path's end over saddle 2.", "rates": [{"celsius": 25, "log10_per_second": {"r²SCAN+rVV10": -26.4, "HSE06-D3(BJ)": -29.9, "rev-vdW-DF2": -24.7, "RPBE": -26.7, "ωB97M-V": -31.9}, "spread_in_decades": 7.2}, {"celsius": 250, "log10_per_second": {"r²SCAN+rVV10": -9.7, "HSE06-D3(BJ)": -11.6, "rev-vdW-DF2": -8.7, "RPBE": -9.8, "ωB97M-V": -12.8}, "spread_in_decades": 4.1}, {"celsius": 600, "log10_per_second": {"r²SCAN+rVV10": -0.7, "HSE06-D3(BJ)": -1.9, "rev-vdW-DF2": -0.1, "RPBE": -0.8, "ωB97M-V": -2.5}, "spread_in_decades": 2.4}]}]}, "states": {"about": "All of these are r²SCAN+rVV10's, unless a key names another method. An atom's number is its place in the cell, and a bonded neighbour is any atom within about 1.3 times the sum of the covalent radii, which at a saddle can be a mere contact. Energies count from the surface before the step, with any arriving gas far away. An imaginary wavenumber is from DFT's curvature along a direction that the optimiser's model gave, so its size is a lower limit. Stiff vibrations are the harmonic ones above 1300 cm⁻¹, of the atoms around the reacting bonds alone. A slab's gap and edges are those of the whole thin slab at its k-points, surface states and underside included, so they aren't the material's own. Where a molecule has no bound empty level, its LUMO is a state of its box. The dipole is the whole cell's, and is positive where its positive end is on top.", "in_order": [{"state": "the surface before the step", "is": "a minimum", "bonded_neighbours_Å": {"Hf85": "O77 1.95, O93 1.98, O74 2.06, O92 2.08, O69 2.26", "O92": "Hf84 1.99, Hf85 2.08"}, "bader_charges_e": {"Hf85": 2.65, "O92": -1.32}, "gap_eV": {"r²SCAN+rVV10": 4.24, "HSE06-D3(BJ)": 5.33}, "band_edges_from_the_vacuum_eV": {"r²SCAN+rVV10": {"highest_filled": -7.39, "lowest_empty": -3.15}, "HSE06-D3(BJ)": {"highest_filled": -8.09, "lowest_empty": -2.75}}, "dipole_e_Å": 0.0}, {"state": "the arriving gas", "is": "a molecule of CH₃Cl", "lengths_Å": {"Cl101–C97": 1.78}, "stiff_vibrations_per_cm": [1375, 1478, 1479, 3071, 3168, 3169], "bonded_neighbours_Å": {"C97": "H100 1.09, H99 1.09, H98 1.09, Cl101 1.78", "Cl101": "C97 1.78"}, "bader_charges_e": {"C97": 0.17, "Cl101": -0.3}, "homo_lumo_gap_eV": {"r²SCAN+rVV10": 7.02, "HSE06-D3(BJ)": 7.53}}, {"state": "the path's start", "is": "a minimum", "energy_eV": -0.92, "lengths_Å": {"Cl101–C97": 1.8, "Hf85–Cl101": 2.76, "O92–C97": 3.11}, "stiff_vibrations_per_cm": [1344, 1444, 1489, 3066, 3184, 3189], "bonded_neighbours_Å": {"Hf85": "O77 1.97, O93 2.01, O74 2.06, O92 2.12, O69 2.29, Cl101 2.76", "O92": "Hf84 1.98, Hf85 2.12", "C97": "H100 1.08, H98 1.08, H99 1.09, Cl101 1.80", "Cl101": "C97 1.80, Hf85 2.76"}, "bader_charges_e": {"Hf85": 2.66, "O92": -1.32, "C97": 0.1, "Cl101": -0.33, "sum over the atoms from the gas": 0.04}, "gap_eV": {"r²SCAN+rVV10": 4.26, "HSE06-D3(BJ)": 5.36}, "dipole_e_Å": 0.43}, {"state": "saddle 1", "is": "a saddle", "energy_eV": -0.47, "lengths_Å": {"Cl101–C97": 1.81, "Hf85–Cl101": 2.68, "O92–C97": 3.18}, "imaginary_wavenumber_per_cm": 146, "stiff_vibrations_per_cm": [1345, 1451, 1489, 3054, 3169, 3188], "bonded_neighbours_Å": {"Hf85": "O93 1.94, O77 1.94, O74 2.03, O69 2.20, Cl101 2.68", "O92": "Hf84 1.92", "C97": "H100 1.08, H98 1.09, H99 1.09, Cl101 1.81", "Cl101": "C97 1.81, Hf85 2.68"}, "bader_charges_e": {"Hf85": 2.63, "O92": -1.33, "C97": 0.09, "Cl101": -0.33, "sum over the atoms from the gas": 0.04}, "gap_eV": {"r²SCAN+rVV10": 4.22, "HSE06-D3(BJ)": 5.31}, "dipole_e_Å": 0.39, "other_bonds_since_the_reactants": "Hf85–O92 parted"}, {"state": "intermediate 1", "is": "a minimum", "energy_eV": -1.12, "lengths_Å": {"Cl101–C97": 1.82, "Hf85–Cl101": 2.66, "O92–C97": 3.21}, "stiff_vibrations_per_cm": [1361, 1462, 1486, 3041, 3161, 3187], "bonded_neighbours_Å": {"Hf85": "O93 1.91, O77 1.93, O74 2.03, O69 2.07, Cl101 2.66", "O92": "Hf84 1.94, Hf87 2.04", "C97": "H100 1.08, H98 1.09, H99 1.09, Cl101 1.82", "Cl101": "C97 1.82, Hf85 2.66"}, "bader_charges_e": {"Hf85": 2.59, "O92": -1.29, "C97": 0.08, "Cl101": -0.34, "sum over the atoms from the gas": 0.05}, "gap_eV": {"r²SCAN+rVV10": 4.19, "HSE06-D3(BJ)": 5.27}, "dipole_e_Å": 0.3, "other_bonds_since_the_reactants": "Hf87–O92 formed, and Hf85–O92 parted"}, {"state": "saddle 2", "is": "a saddle", "energy_eV": -0.44, "lengths_Å": {"Cl101–C97": 2.15, "Hf85–Cl101": 2.56, "O92–C97": 2.09}, "imaginary_wavenumber_per_cm": 444, "stiff_vibrations_per_cm": [1384, 1421, 3070, 3252, 3304], "bonded_neighbours_Å": {"Hf85": "O93 1.91, O77 1.95, O74 2.07, O69 2.08, Cl101 2.56", "O92": "Hf84 1.98, Hf87 2.06", "C97": "H100 1.08, H98 1.08, H99 1.08, Cl101 2.15", "Cl101": "C97 2.15, Hf85 2.56"}, "bader_charges_e": {"Hf85": 2.59, "O92": -1.22, "C97": 0.09, "Cl101": -0.48, "sum over the atoms from the gas": -0.07}, "gap_eV": {"r²SCAN+rVV10": 4.17, "HSE06-D3(BJ)": 5.26}, "dipole_e_Å": 0.02, "other_bonds_since_the_reactants": "Hf87–O92 formed, and Hf85–O92 parted"}, {"state": "the path's end", "is": "a minimum", "energy_eV": -2.78, "lengths_Å": {"Cl101–C97": 3.25, "Hf85–Cl101": 2.4, "O92–C97": 1.43}, "stiff_vibrations_per_cm": [1470, 1483, 1500, 3023, 3099, 3121], "bonded_neighbours_Å": {"Hf85": "O93 1.92, O77 1.95, O74 2.09, O69 2.16, Cl101 2.40", "O92": "C97 1.43, Hf84 2.08, Hf87 2.17", "C97": "H98 1.09, H99 1.09, H100 1.09, O92 1.43", "Cl101": "Hf85 2.40"}, "bader_charges_e": {"Hf85": 2.6, "O92": -1.27, "C97": 0.51, "Cl101": -0.7, "sum over the atoms from the gas": -0.09}, "gap_eV": {"r²SCAN+rVV10": 4.2, "HSE06-D3(BJ)": 5.29}, "dipole_e_Å": 0.0, "other_bonds_since_the_reactants": "Hf87–O92 formed, and Hf85–O92 parted"}]}, "structures": {"about": "Positions in Å of the reacting groups and the atoms that hold them, with the vacuum along +z. The minima and saddles are r²SCAN+rVV10's. The slab is periodic in its plane, so two bonded atoms may be printed a cell apart.", "the path's start": "O69 2.85 1.21 13.36; O74 3.17 -1.30 13.98; O77 5.21 1.53 14.30; Hf84 6.71 -2.41 14.79; Hf85 3.96 0.23 15.10; Hf87 -1.14 0.26 15.04; O92 5.60 -1.01 15.64; O93 2.73 1.59 15.92; C97 4.13 -2.11 18.15; H98 3.74 -3.08 17.88; H99 5.11 -1.91 17.71; H100 4.12 -1.93 19.22; Cl101 3.01 -0.90 17.43", "saddle 1": "O69 2.85 1.22 13.38; O74 3.19 -1.26 14.09; O77 5.19 1.61 14.33; Hf84 6.88 -2.48 14.74; Hf85 3.92 0.35 15.09; Hf87 -1.39 0.26 15.09; O92 6.35 -0.86 15.62; O93 2.67 1.56 15.93; C97 4.60 -2.06 17.99; H98 4.14 -2.97 17.62; H99 5.56 -1.84 17.53; H100 4.64 -2.03 19.08; Cl101 3.49 -0.72 17.51", "saddle 2": "O69 2.69 1.32 13.38; O74 3.19 -1.19 14.04; O77 5.07 1.51 14.44; Hf84 7.12 -2.62 14.70; Hf85 3.53 0.54 15.12; Hf87 -1.32 0.15 15.12; O92 7.48 -1.14 15.96; O93 2.50 1.87 16.02; C97 5.56 -0.95 16.75; H98 5.22 -1.45 15.86; H99 5.86 0.09 16.75; H100 5.85 -1.56 17.59; Cl101 3.51 -0.70 17.36", "the path's end": "O69 2.73 1.33 13.35; O74 3.15 -1.20 13.91; O77 5.12 1.52 14.37; Hf84 7.07 -2.65 14.75; Hf85 3.65 0.45 15.09; Hf87 -1.23 0.18 15.06; O92 7.66 -1.21 16.12; O93 2.54 1.72 16.00; C97 7.66 -1.26 17.55; H98 7.04 -2.09 17.90; H99 7.27 -0.32 17.94; H100 8.68 -1.42 17.90; Cl101 4.52 -1.03 16.77"}, "run_times": ["search for the step's paths with the learned potential PET-MAD and D3(BJ) (101 atoms): 2,921 s on 16 vCPUs (AMD EPYC).", "starts for a second search with the learned potential PET-MAD and D3(BJ) (101 atoms): 387 s on 8 vCPUs (AMD EPYC).", "searches for saddles and their ends with a learned potential, and not DFT (101 atoms): 19 s on one shared H100.", "r²SCAN+rVV10 relaxation, with the learned potential PET-MAD choosing the steps, 11 runs (96 to 101 atoms): 45 to 136 s each on 16 vCPUs (AMD EPYC, AMD EPYC 9755, Intel Xeon, Intel Xeon 6975P-C).", "r²SCAN+rVV10 single point, with a search for lower electronic states, 19 runs (96 to 101 atoms): 88 to 219 s each on 16 vCPUs (AMD EPYC, AMD EPYC 9755, Intel Xeon, Intel Xeon 6975P-C).", "r²SCAN+rVV10 relaxation of a molecule in the DFT code, with the learned potential PET-MAD choosing the steps (5 atoms): 13 s on 8 vCPUs (AMD EPYC).", "r²SCAN+rVV10 single point of a molecule in the DFT code, with a search for lower electronic states (5 atoms): 18 s on 8 vCPUs (AMD EPYC).", "r²SCAN+rVV10 search for saddles and their ends in the DFT code, with the learned potential PET-MAD choosing the steps (101 atoms): 688 s on 16 vCPUs (Intel Xeon).", "rev-vdW-DF2 single point, with a search for lower electronic states, 2 runs (96 to 101 atoms): 54 to 86 s each on 16 vCPUs (AMD EPYC, AMD EPYC 9755).", "RPBE single point, with a search for lower electronic states, 2 runs (96 to 101 atoms): 59 s each on 16 vCPUs (AMD EPYC 9755, Intel Xeon).", "HSE06-D3(BJ) single point, with a search for lower electronic states (101 atoms): 18 s on one H100.", "ωB97M-V single point, with a search for lower electronic states (101 atoms): 42 s on one H100.", "rev-vdW-DF2 single point of a molecule in the DFT code, with a search for lower electronic states (5 atoms): 14 s on 8 vCPUs (AMD EPYC).", "RPBE single point of a molecule in the DFT code, with a search for lower electronic states (5 atoms): 7 s on 8 vCPUs (AMD EPYC).", "HSE06-D3(BJ) single point of a molecule in the DFT code, with a search for lower electronic states (5 atoms): 18 s on 8 vCPUs (AMD EPYC).", "ωB97M-V single point of a molecule in the DFT code, with a search for lower electronic states (5 atoms): 40 s on 8 vCPUs (AMD EPYC).", "HSE06-D3(BJ) single point, with a search for lower electronic states (96 atoms): 18 s on one H200.", "ωB97M-V single point, with a search for lower electronic states (96 atoms): 38 s on one H200.", "rev-vdW-DF2 single points on 3 structures in the DFT code, with a search for lower electronic states (101 atoms): 316 s on 16 vCPUs (Intel Xeon).", "RPBE single points on 3 structures in the DFT code, with a search for lower electronic states (101 atoms): 219 s on 16 vCPUs (Intel Xeon).", "HSE06-D3(BJ) single points on 3 structures in the DFT code, with a search for lower electronic states (101 atoms): 54 s on one H200.", "ωB97M-V single points on 3 structures in the DFT code, with a search for lower electronic states (101 atoms): 117 s on one H200.", "r²SCAN+rVV10 force constants by finite differences in the DFT code, 10 runs (96 to 101 atoms): 599 to 1,310 s each on 16 vCPUs (AMD EPYC, AMD EPYC 9755, Intel Xeon, Intel Xeon 6975P-C).", "r²SCAN+rVV10 force constants by finite differences in the DFT code (5 atoms): 79 s on 8 vCPUs (AMD EPYC).", "r²SCAN+rVV10 search for a saddle and its ends in the DFT code, with the learned potential PET-MAD choosing the steps, 2 runs (101 atoms): 536 to 804 s each on 16 vCPUs (AMD EPYC 9755).", "r²SCAN+rVV10 chain of points between two minima in the DFT code, with the learned potential PET-MAD choosing the steps (101 atoms): 1,124 s on 16 vCPUs (Intel Xeon 6975P-C).", "rev-vdW-DF2 single points on 5 structures in the DFT code, with a search for lower electronic states (101 atoms): 561 s on 16 vCPUs (AMD EPYC 9755).", "RPBE single points on 5 structures in the DFT code, with a search for lower electronic states (101 atoms): 411 s on 16 vCPUs (AMD EPYC 9755).", "HSE06-D3(BJ) single points on 5 structures in the DFT code, with a search for lower electronic states (101 atoms): 90 s on one H100.", "ωB97M-V single points on 5 structures in the DFT code, with a search for lower electronic states (101 atoms): 209 s on one H100."]}